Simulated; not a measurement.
{"formula": "SmPS4", "space_group": "I4_1/acd", "property": "relaxed structure and formation energy", "method": {"name": "r²SCAN", "program": "our DFT code", "known_error": "On compounds of trivalent lanthanides with 4f in the core in our tests, it missed measured volumes by 1.5% and five formation enthalpies by 0.1 eV per atom on average. Its competing phases and elements may have used any of our builds. Put on one zero, their energies agreed within 0.13 meV per atom in nine of ten, but about one magnetic run in fifty ended in another state."}, "notes": ["The hull is built from a list of measured and predicted phases of these elements, in the same method. Most of those were relaxed by a learned potential and then loosely by DFT, which in a few left the potential's cell as it was.", "A label such as Sm1 counts that element's sites, in the structure's order.", "Sm is calculated as trivalent, with its 4f electrons held in the core, so their moment and levels are left out. Its PAW file is pslibrary's, regenerated with an added f projector that was set by agreement with VASP.", "Holding 4f in the core leaves false steps in formation energy from one lanthanide to the next. The energy above the hull mostly cancels these steps. A frozen 4f shell overstates the lanthanides' contraction. In our r²SCAN tests against measured cells, insulators' volumes were typically 2% too large with Pr or Nd and 1 to 2% too small with Dy to Tm, against 0.5% too large with Y, La or Lu. Sm's empty 4f level may really lie below the conduction band, and narrow the gap.", "The gap in r²SCAN is usually too narrow, unless a real 4f level lies inside it."], "caution": "Some of these results are doubtful; see the notes after them.", "values": {"formation_energy_eV_per_atom": -1.251, "energy_above_hull_meV_per_atom": 0, "band_gap_eV": 2.62, "gap_is_direct": false, "least_direct_gap_eV": 2.64, "density_g_per_cm3": 3.61, "volume_Å3_per_atom": 23.7, "magnetic_order_without_4f_moments": "none", "dimensions_of_bonding": 3, "is_polar": false, "nearest_neighbours_Å": {"P–S": 2.04, "Sm–S": 2.87}, "neighbours": {"Sm1": "8 S (4 at 2.87 and 4 at 3.04 Å)", "Sm2": "8 S (4 at 2.93 and 4 at 2.96 Å)", "P": "4 S at 2.04 Å", "S1": "1 P at 2.04 Å and 2 Sm at 2.87 and 2.93 Å", "S2": "1 P at 2.04 Å and 2 Sm at 2.96 and 3.04 Å"}, "lowest_mixture_of_other_formulas": [{"formula": "Sm10S19", "space_group": "P4_2/n", "share_of_atoms": 0.483, "formation_energy_eV_per_atom": -2.101, "structure_is_from": "the Materials Project"}, {"formula": "P4S9", "space_group": "P2_1/c", "share_of_atoms": 0.379, "formation_energy_eV_per_atom": -0.225, "structure_is_from": "the Materials Project"}, {"formula": "P4S7", "space_group": "P2_1/c", "share_of_atoms": 0.138, "formation_energy_eV_per_atom": -0.229, "structure_is_from": "the Materials Project"}], "energy_above_that_mixture_meV_per_atom": -118}, "measured": ["The calculation began from the structure of COD 1530540 (Izvestiya Akademii Nauk SSSR, Neorganicheskie Materialy 20, 1557, 1984).", "Measured: volume 23.26 Å³/atom (diffraction)."], "structure": {"origin_choice": 2, "cell": {"a": 10.862, "c": 19.283}, "sites": [["Sm", "8a", 0, 0.25, 0.375], ["Sm", "8b", 0, 0.25, 0.125], ["P", "16e", 0.0377, 0, 0.25], ["S", "32g", 0.0666, 0.0027, 0.8378], ["S", "32g", 0.0906, 0.1131, 0.0024]], "relaxed_in": "r²SCAN", "before_relaxation": {"source": "a measured one from the Crystallography Open Database", "space_group": "I4_1/acd", "origin_choice": 2, "cell": {"a": 10.79, "c": 19.181}, "sites": [["Sm", "8a", 0, 0.25, 0.375], ["Sm", "8b", 0, 0.25, 0.125], ["P", "16e", 0.0381, 0, 0.25], ["S", "32g", 0.07, 0.003, 0.838], ["S", "32g", 0.0906, 0.0611, 0.0035]]}}, "notes_on_the_results": {"notes": ["DFT reaches this structure both by itself and after a learned potential has taken the relaxation's first steps. No distortion of lower symmetry was looked for, except any that an order of spins or orbitals brings, so the crystal may be unstable against one.", "The crystal's relaxation moved far from the starting structure.", "Through its 8 S, each Sm shares edges with 2 Sm and 4 P, and corners with 4 Sm. Through its 4 S, P shares edges with 4 Sm.", "The formation energy is relative to rhombohedral Sm, black P (measured enthalpies usually start from red P or else from white P, which lies higher) and orthorhombic S₈.", "Learned potentials relaxed some other structures of this formula and put them higher, and DFT didn't calculate them, so one may still be lower. The nearest is in space group P2_1/c, and is estimated to lie about 15 meV per atom higher.", "The relaxed crystal is itself among the listed phases, one from the Materials Project, and the Materials Project or the COD lists a sample in its space group.", "No moments survive from a start with parallel spins.", "The band gap is indirect, from the zone-boundary point k = (0, 0, 1) to a point near k = (0.27, 0.07, 1). At their nearest, the two edges' k-points lie 0.16 Å⁻¹ apart. The least direct gap lies at a point near k = (0.2, 0, 1). Here k is in the reciprocal axes of the conventional cell."]}, "run_times": {"relaxation_and_ground_state": ["The learned potential PET-OMat, first guess at the structure, which DFT may not use (48 atoms): 9 s on 4 vCPUs (AMD EPYC).", "Our DFT code, r²SCAN single point, 3 runs (48 atoms): from 14 s (32 k-points) to 33 s (16 k-points, spin-polarised) on 16 vCPUs (AMD EPYC), summing to 63 s.", "Our DFT code, r²SCAN relaxation, 2 runs (48 atoms, 16 k-points): 12 s (5 steps) and 20 s (7 steps) on 16 vCPUs (AMD EPYC).", "Our DFT code, r²SCAN single point with band energies, 2 runs (48 atoms, 16 k-points): 16 s (bands at 12 k-points) and 29 s (bands at 32 k-points) on 16 vCPUs (AMD EPYC).", "Together these used 38 vCPU-minutes."]}}